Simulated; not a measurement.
{"formula": "K2ZnSn2Se6", "space_group": "P4/ncc", "property": "relaxed structure and ground state", "method": {"name": "PBE0", "program": "dft", "in_general": "The crystal is relaxed with density functional theory in a plane-wave PAW code, using PBE0, a hybrid functional with a quarter of exact exchange, with spin. DFT starts from a learned potential's guess (PET-MAD or PET-OMat) where that lies near the starting structure, and from the starting structure too where the guess goes far. A few collinear magnetic orders are tried wherever a moment survives, and the relaxation keeps the starting symmetry unless such an order lowers it. All this is at 0 K, for perfectly ordered crystals, without zero-point energy, spin–orbit coupling, a Hubbard U or long-range dispersion forces. Here r²SCAN relaxes each crystal first and searches its magnetic orders. PBE0 then relaxes it again on a coarser k-mesh, and its energy is corrected to the usual mesh by the change that r²SCAN shows between the two. In HSE06, where we tested it, that leaves an error of about 2 meV per atom in an insulator, and up to 20 in a metal. Where both functionals give a crystal no moments and a gap of over 0.15 eV, and r²SCAN shows that the coarser mesh displaces its structure, that is corrected in the same way.", "caveats": ["Here k is in the reciprocal axes of the conventional cell. PBE0 is meant for wide gaps. In our tests, those that it put under 5 eV were 0.5 eV too wide on average, though ZnO's and AgCl's were a little too narrow."]}, "values": {"volume_Å3_per_atom": 31.55, "density_g_per_cm3": 4.09, "formation_energy_eV_per_atom": -0.843, "band_gap_eV": 3.28, "least_direct_gap_eV": 3.33, "magnetic_order": "none"}, "structure": {"origin_choice": 2, "cell": {"a": 8.388, "c": 19.731}, "sites": [["K", "4c", 0.25, 0.25, 0.0314], ["K", "4c", 0.25, 0.25, 0.3241], ["Zn", "4b", 0.75, 0.25, 0], ["Sn", "8e", 0.75, 0.25, 0.1617], ["Se", "8f", 0.0899, 0.9101, 0.25], ["Se", "16g", 0.0756, 0.5985, 0.0815]], "relaxed_in": "PBE0", "starting_structure": "a measured one from the Crystallography Open Database", "before_relaxation": {"space_group": "P4/ncc", "origin_choice": 2, "cell": {"a": 8.151, "c": 19.57}, "sites": [["K", "4c", 0.25, 0.25, 0.0252], ["K", "4c", 0.25, 0.25, 0.3234], ["Zn", "4b", 0.75, 0.25, 0], ["Sn", "8e", 0.75, 0.25, 0.1617], ["Se", "8f", 0.0853, 0.9147, 0.25], ["Se", "16g", 0.0711, 0.5924, 0.0815]]}}, "measured": ["Measured at an unlisted temperature: a = 8.151 Å and c = 19.570 Å (Zhou et al., Dalton Transactions, 2016; COD 7038846). The relaxed volume is 6.8% larger. In the measured cell, the relaxed fractional coordinates put every atom within 0.13 Å of its measured place."], "notes_on_the_results": {"notes": ["Relaxed K₂ZnSn₂Se₆: space group P4/ncc, 44 atoms in the primitive cell, 31.55 Å³ per atom, 4.09 g/cm³", "Neighbours: K1 has 8 Se (4 at 3.41 and 4 at 3.75 Å). K2 has 8 Se (4 at 3.47 and 4 at 3.54 Å). Zn has 4 Se at 2.52 Å [ZnSe₄ tetrahedron, angles 101 to 114°]. Sn has 4 Se (2 at 2.50 and 2 at 2.58 Å) [SnSe₄ tetrahedron, angles 95 to 118°]. Se1 has 2 Sn at 2.58 Å (85° apart) and 2 K at 3.47 Å. Se2 has 1 Sn at 2.50 Å, 1 Zn at 2.52 Å (Sn–Se–Zn 79°) and 3 K (1 at 3.41, 1 at 3.54 and 1 at 3.75 Å). The shortest Zn–Sn distance is 3.19 Å and Sn–Sn 3.48 Å.", "Formation energy: −0.843 eV per atom, from bcc K (space group Im-3m), hcp Zn (space group P6_3/mmc), grey Sn (space group Fd-3m) and trigonal Se (space group P3_121).", "Magnetism: no moments.", "r²SCAN had relaxed the crystal to 30.78 Å³ per atom.", "Band gap (PBE0): 3.28 eV, indirect, from a point near k = (0.25, 0.25, 0) to Γ. At their nearest, the two edges' k-points lie 0.26 Å⁻¹ apart. The least direct gap is 3.33 eV, at Γ. On this structure r²SCAN's gap is 2.04 eV, and its least direct gap is 2.08 eV. Here k is in the reciprocal axes of the conventional cell. PBE0 is meant for wide gaps. In our tests, those that it put under 5 eV were 0.5 eV too wide on average, though ZnO's and AgCl's were a little too narrow."]}, "run_times": {"this_calculation": ["The learned potential PET-MAD, first guess at the structure, which DFT may not use (44 atoms): 12 s on 4 vCPUs (Intel Xeon).", "r²SCAN single point, 3 runs (44 atoms): from 20 s (32 k-points) to 38 s (8 k-points, spin-polarised) on 16 vCPUs (Intel Xeon), summing to 90 s.", "r²SCAN single point (44 atoms, 4 k-points): 21 s on 4 vCPUs (AMD EPYC).", "r²SCAN relaxation (44 atoms, 8 k-points, 5 steps): 51 s on 16 vCPUs (Intel Xeon).", "PBE0 relaxation (44 atoms, 4 k-points, 6 steps): 2.2 min on 32 vCPUs (Intel Xeon).", "r²SCAN single point with band energies, 2 runs (44 atoms, 8 k-points): 47 s (bands at 34 k-points) and 75 s (bands at 47 k-points) on 16 vCPUs.", "PBE0 single point with band energies (44 atoms, 4 k-points, bands at 2 k-points): 59 s on 32 vCPUs (AMD EPYC).", "Together these used 2.9 vCPU-hours."]}}